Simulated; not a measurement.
{"material": "amorphous SiO₂/largely crystalline HfO₂ with an oxide layer of Po, at 10.9×10¹⁴ cations/cm²", "family": "thinner and thicker dipole layers between amorphous silica and largely crystalline hafnia", "design": {"dopant": "Po", "codopant": null, "share": 50, "cations": 12}, "added_cations_1e14_per_cm2": {"Po": 10.88}, "method": "Learned potentials made this structure. NEP89 quenched the two films, and PET-MAD relaxed them, and then, with every mass set to 25 u, melted the middle of the stack at 5000 K, held it at 3200 K for 4.5 ps, cooled it to 1400 K in 9 ps and then to 100 K, and relaxed it. r²SCAN at 500 eV (PAW, Γ point, dipole correction) then relaxed it for up to 12 steps, towards 0.12 eV/Å. Atoms tagged 0 stayed where the potentials put them, and those tagged 2 moved as one body. The undoped stacks' and crystalline oxides' values were calculated beforehand in the DFT code, with the same PAW files. A threshold shift is the vacuum step of a blank, which is the same stack with a layer of HfO₂, less this stack's. The blank's layer has as many cations as this one. What HSE06 adds to the blank is taken from a blank with eight. No cell was tested for whether bonds still join the silica to the hafnia.", "check_against_measurements": "At this dose the method failed its check. With La, Al and Y, mean shifts from the blank were 0.37 V off, where predicting no shift gives 0.29, though the three came out in the measured order. From the stack with no layer, which wasn't the check's zero, they were 0.20 V off. The measured values were interpolated or scaled from other doses, and the other elements and quantities are unchecked at this one. No measured shift was compared for Po.", "limits": "There is no silicon channel, gate metal or fixed charge, and the layer was put at the interface by hand. The potentials have no explicit long-range electrostatics. PET-MAD's energies favour large dipoles more than r²SCAN's do, so it probably exaggerates differences between layers. The slab's free faces can set its gap. The melt's height is fixed by an assumed volume for each oxide, which the added thickness mostly repeats.", "note": "This is one small glass. Its step scatters from glass to glass by 0.6 to 1.2 V, depending on the layer, so only the mean of many is a prediction. A state's shares are as the DFT code divides it among the atoms, and another division would give other shares.", "zero_of_the_shifts": "The blank only adds HfO₂ to HfO₂, which should shift nothing, yet its vacuum step lies 0.41 ± 0.05 V from that of the stack with no layer, for an unknown cause. So the zero of these shifts is unsure by about that much, and those from the blank were mostly more negative than the measured ones.", "threshold_shift_of_all_cells_V": {"mean": -0.994, "standard_error": 0.062, "cells": 125, "mean_from_the_stack_with_no_layer": -0.578}, "r2SCAN": {"vacuum_step_hafnia_less_silica_eV": -0.401, "slab_gap_eV": 3.129, "highest_filled_state_shares": {"Si": 0.0, "O": 0.94, "Hf": 0.04, "Po": 0.01}, "lowest_empty_state_shares": {"Si": 0.01, "O": 0.49, "Hf": 0.02, "Po": 0.48}, "threshold_shift_V": -1.286, "largest_force_left_eV_per_angstrom": 0.084, "dopants": {"Po": {"effective_coordination_number": 4.19, "oxygen_bond_angstrom": 2.116, "share_of_its_oxygens_on_Si": 0.24, "share_of_its_oxygens_on_Hf": 0.62}}, "Si_O_Si_bridges": 43, "oxygens_on_one_Si": 10, "O_O_bonds": 0}, "structure_from_the_learned_potentials": {"cell_angstrom": [10.5, 10.5, 31.0], "elements": "Si O Si O O O O O O Si O O O O Si Si O Si O Si O O O O Si O Si Si O O Si O O Si Si Si O O O Si O Si O O O Si Si Si Si O O O O O O O O O O O Si Si O O Si O O Si O O O O Hf O O O O O O O O O O O Hf Hf Hf O Hf O O O O O Hf Hf O O Hf O Hf O O O Hf O O O O Hf Hf O O Hf O O O O Hf Hf O O Hf Hf O O Hf O O Hf O O O Hf Hf O O O Hf O Hf O Hf O O O O Po O O O Po O O Po Po Po Po O O O Po O Po O O O O Po O Po O Po O O Po O O O O", "tags": "111010101100101011100001100001100000100110101101111001101110001000011100111121222112111212221112212122221211222122212111211211122111122112212222111111111111111111111111111111111111", "positions_angstrom": [[6.368, 9.746, 10.678], [0.113, 0.884, 10.285], [2.876, 7.932, 11.796], [9.895, 1.526, 6.135], [5.7, 2.308, 15.781], [2.95, 8.216, 5.413], [3.711, 6.53, 11.956], [3.954, 6.67, 8.837], [9.838, 10.174, 12.539], [10.285, 1.055, 11.865], [7.539, 0.433, 5.366], [5.524, 9.154, 5.338], [5.114, 7.362, 17.069], [8.316, 4.594, 7.778], [7.081, 8.045, 13.097], [4.426, 3.384, 8.661], [3.048, 8.97, 13.006], [7.245, 4.266, 8.96], [2.045, 2.635, 10.3], [0.412, 2.685, 6.678], [1.203, 8.597, 7.324], [1.874, 0.763, 8.302], [1.94, 2.366, 6.261], [7.455, 5.437, 10.088], [8.354, 5.728, 11.402], [10.326, 4.081, 6.113], [7.068, 9.426, 5.808], [8.041, 10.284, 8.408], [0.317, 2.795, 8.307], [5.652, 8.59, 9.81], [2.879, 9.514, 14.561], [9.375, 7.399, 7.358], [2.1, 6.208, 6.907], [9.219, 7.242, 5.741], [4.06, 9.236, 6.067], [2.875, 1.327, 7.112], [1.054, 1.691, 12.688], [3.12, 4.274, 8.332], [8.546, 5.795, 5.416], [8.003, 2.967, 12.788], [6.489, 9.293, 12.205], [1.636, 7.568, 6.134], [7.977, 7.139, 12.065], [5.764, 4.244, 8.307], [7.281, 2.876, 9.844], [6.041, 2.27, 10.739], [8.265, 1.59, 6.243], [4.242, 8.238, 9.112], [0.542, 6.807, 10.476], [4.711, 3.034, 10.226], [7.799, 10.019, 9.962], [0.289, 7.352, 5.208], [3.415, 0.221, 6.068], [8.163, 4.568, 12.529], [3.174, 8.613, 10.324], [9.588, 9.929, 8.072], [7.785, 6.307, 17.538], [5.663, 0.702, 10.607], [10.428, 7.382, 16.149], [7.849, 1.303, 7.822], [10.303, 8.498, 8.121], [2.657, 5.803, 8.382], [1.512, 5.952, 9.514], [7.112, 9.356, 7.44], [8.732, 4.411, 6.234], [4.313, 8.902, 7.618], [8.168, 8.371, 5.206], [1.086, 1.774, 9.337], [2.916, 8.273, 15.569], [10.416, 8.033, 9.656], [4.19, 2.051, 7.758], [7.878, 3.098, 5.742], [6.116, 1.823, 17.876], [2.161, 8.638, 20.876], [2.735, 4.673, 20.465], [4.131, 1.851, 18.036], [0.77, 4.208, 25.793], [9.046, 5.99, 19.942], [4.272, 4.209, 25.793], [0.771, 9.458, 25.793], [9.523, 1.799, 23.784], [4.059, 0.489, 21.996], [3.87, 5.547, 14.858], [7.771, 9.457, 25.792], [9.752, 2.198, 19.227], [0.716, 9.985, 20.156], [6.054, 7.166, 21.674], [4.273, 9.457, 25.793], [2.692, 6.696, 21.452], [6.022, 9.774, 23.973], [6.02, 1.801, 23.784], [9.523, 9.774, 23.972], [3.91, 6.859, 19.684], [0.47, 0.792, 18.413], [1.52, 4.395, 18.822], [2.521, 8.307, 25.364], [4.268, 7.017, 25.731], [4.474, 5.689, 22.051], [9.522, 3.058, 25.366], [2.614, 0.574, 19.82], [4.272, 5.642, 24.263], [7.774, 4.208, 25.794], [7.774, 7.016, 25.733], [4.273, 1.767, 25.74], [9.364, 6.891, 21.681], [2.521, 4.526, 23.975], [0.9, 2.88, 20.113], [7.775, 8.333, 21.809], [9.523, 4.522, 23.971], [6.022, 3.057, 25.366], [9.523, 8.306, 25.364], [1.718, 2.734, 17.245], [0.772, 7.016, 25.737], [4.273, 0.395, 24.267], [2.516, 7.053, 23.779], [9.964, 4.087, 18.304], [0.773, 1.767, 25.739], [7.41, 0.729, 22.051], [8.006, 4.757, 18.738], [4.674, 4.785, 19.736], [2.524, 1.805, 23.785], [6.155, 3.836, 18.458], [7.754, 9.897, 20.401], [2.522, 3.059, 25.368], [5.863, 7.182, 13.686], [9.971, 8.44, 20.468], [4.003, 9.467, 20.572], [6.023, 4.525, 23.975], [6.023, 7.05, 23.781], [6.534, 7.606, 18.37], [7.683, 5.78, 22.21], [9.436, 0.53, 20.341], [1.472, 3.775, 14.452], [7.773, 0.392, 24.266], [0.771, 5.644, 24.263], [6.657, 0.806, 19.465], [9.169, 0.328, 15.458], [7.772, 1.766, 25.735], [0.773, 0.394, 24.266], [6.29, 10.472, 16.835], [7.774, 5.641, 24.264], [9.525, 7.05, 23.781], [6.022, 8.307, 25.363], [2.523, 9.778, 23.976], [3.767, 9.361, 18.413], [1.155, 6.33, 19.093], [9.354, 4.613, 15.529], [6.985, 2.763, 21.869], [5.211, 3.118, 20.941], [5.916, 8.713, 20.127], [1.459, 10.298, 14.767], [10.063, 7.494, 18.347], [1.318, 7.41, 11.766], [8.33, 2.311, 17.423], [1.756, 3.555, 12.215], [2.484, 0.699, 17.641], [4.899, 5.395, 13.179], [9.603, 2.467, 15.802], [8.231, 3.168, 20.206], [1.083, 8.912, 18.32], [8.062, 8.887, 18.617], [0.422, 5.733, 15.013], [9.111, 2.189, 11.925], [6.08, 0.525, 14.959], [4.314, 8.176, 22.052], [3.658, 3.53, 12.749], [1.692, 5.244, 16.548], [9.93, 5.768, 11.024], [2.572, 1.967, 21.533], [8.095, 2.547, 14.342], [3.16, 3.784, 15.991], [6.375, 6.048, 19.822], [10.024, 9.351, 14.458], [1.104, 0.604, 21.978], [0.768, 6.122, 22.102], [3.171, 7.563, 17.586], [4.019, 0.132, 14.898], [3.51, 4.606, 18.01], [6.492, 2.56, 12.287], [7.918, 8.705, 14.285]]}, "structure_after_r2SCAN": {"cell_angstrom": [10.5, 10.5, 31.0], "elements": "Si O Si O O O O O O Si O O O O Si Si O Si O Si O O O O Si O Si Si O O Si O O Si Si Si O O O Si O Si O O O Si Si Si Si O O O O O O O O O O O Si Si O O Si O O Si O O O O Hf O O O O O O O O O O O Hf Hf Hf O Hf O O O O O Hf Hf O O Hf O Hf O O O Hf O O O O Hf Hf O O Hf O O O O Hf Hf O O Hf Hf O O Hf O O Hf O O O Hf Hf O O O Hf O Hf O Hf O O O O Po O O O Po O O Po Po Po Po O O O Po O Po O O O O Po O Po O Po O O Po O O O O", "tags": "111010101100101011100001100001100000100110101101111001101110001000011100111121222112111212221112212122221211222122212111211211122111122112212222111111111111111111111111111111111111", "positions_angstrom": [[6.345, 9.762, 10.659], [0.05, 0.972, 10.275], [2.836, 7.974, 11.74], [9.895, 1.526, 6.135], [5.382, 2.635, 15.526], [2.95, 8.216, 5.413], [3.747, 6.632, 11.94], [3.954, 6.67, 8.837], [9.677, 10.392, 12.559], [10.283, 1.193, 11.86], [7.539, 0.433, 5.366], [5.524, 9.154, 5.338], [4.887, 7.38, 16.911], [8.316, 4.594, 7.778], [7.031, 8.134, 13.108], [4.426, 3.384, 8.661], [2.942, 9.089, 12.882], [7.24, 4.303, 8.954], [2.102, 2.619, 10.255], [0.412, 2.685, 6.678], [1.203, 8.597, 7.324], [1.874, 0.763, 8.302], [1.94, 2.366, 6.261], [7.416, 5.51, 10.045], [8.275, 5.815, 11.382], [10.326, 4.081, 6.113], [7.068, 9.426, 5.808], [8.041, 10.284, 8.408], [0.317, 2.795, 8.307], [5.614, 8.588, 9.833], [2.778, 9.644, 14.427], [9.375, 7.399, 7.358], [2.1, 6.208, 6.907], [9.219, 7.242, 5.741], [4.06, 9.236, 6.067], [2.875, 1.327, 7.112], [1.149, 1.695, 12.604], [3.12, 4.274, 8.332], [8.546, 5.795, 5.416], [7.991, 3.074, 12.782], [6.414, 9.369, 12.207], [1.636, 7.568, 6.134], [7.895, 7.231, 12.031], [5.764, 4.244, 8.307], [7.312, 2.917, 9.837], [6.064, 2.282, 10.697], [8.265, 1.59, 6.243], [4.221, 8.241, 9.102], [0.513, 6.789, 10.465], [4.729, 3.058, 10.229], [7.789, 9.995, 9.958], [0.289, 7.352, 5.208], [3.415, 0.221, 6.068], [7.979, 4.677, 12.504], [3.103, 8.629, 10.251], [9.588, 9.929, 8.072], [7.563, 6.272, 17.329], [5.665, 0.725, 10.52], [10.284, 7.45, 15.961], [7.849, 1.303, 7.822], [10.303, 8.498, 8.121], [2.657, 5.803, 8.382], [1.494, 5.931, 9.511], [7.112, 9.356, 7.44], [8.732, 4.411, 6.234], [4.313, 8.902, 7.618], [8.168, 8.371, 5.206], [1.095, 1.786, 9.331], [2.767, 8.398, 15.429], [10.411, 8.029, 9.652], [4.19, 2.051, 7.758], [7.878, 3.098, 5.742], [5.849, 1.877, 17.724], [1.915, 8.652, 20.654], [2.463, 4.695, 20.297], [3.857, 1.836, 17.69], [0.514, 4.193, 25.578], [8.839, 5.979, 19.682], [4.016, 4.193, 25.578], [0.515, 9.442, 25.578], [9.267, 1.784, 23.568], [3.812, 0.517, 21.776], [3.693, 5.632, 14.799], [7.516, 9.441, 25.577], [9.483, 2.22, 19.17], [0.46, 9.988, 19.967], [5.809, 7.179, 21.483], [4.017, 9.442, 25.578], [2.421, 6.724, 21.263], [5.766, 9.759, 23.758], [5.764, 1.786, 23.568], [9.267, 9.758, 23.757], [3.64, 6.889, 19.478], [0.184, 0.892, 18.234], [1.274, 4.434, 18.632], [2.265, 8.291, 25.149], [4.012, 7.001, 25.516], [4.244, 5.692, 21.802], [9.267, 3.042, 25.15], [2.359, 0.615, 19.617], [4.016, 5.626, 24.048], [7.518, 4.192, 25.578], [7.518, 7.0, 25.518], [4.017, 1.752, 25.525], [9.113, 6.86, 21.456], [2.266, 4.511, 23.76], [0.618, 2.948, 19.965], [7.536, 8.328, 21.58], [9.267, 4.506, 23.756], [5.766, 3.041, 25.151], [9.267, 8.291, 25.149], [1.479, 2.752, 17.014], [0.516, 7.0, 25.522], [4.018, 0.38, 24.052], [2.26, 7.037, 23.564], [9.753, 4.05, 18.016], [0.517, 1.751, 25.524], [7.135, 0.69, 21.843], [7.722, 4.721, 18.535], [4.413, 4.815, 19.619], [2.268, 1.789, 23.57], [5.843, 3.868, 18.325], [7.47, 9.889, 20.2], [2.266, 3.043, 25.153], [5.833, 7.261, 13.729], [9.75, 8.417, 20.264], [3.759, 9.488, 20.365], [5.767, 4.509, 23.76], [5.767, 7.035, 23.566], [6.328, 7.577, 18.174], [7.428, 5.769, 21.983], [9.159, 0.508, 20.169], [1.343, 3.831, 14.284], [7.517, 0.376, 24.051], [0.516, 5.628, 24.048], [6.334, 0.851, 19.309], [9.233, 0.535, 15.518], [7.516, 1.75, 25.52], [0.518, 0.379, 24.051], [6.22, 10.753, 16.49], [7.518, 5.626, 24.049], [9.269, 7.034, 23.566], [5.766, 8.292, 25.148], [2.267, 9.763, 23.761], [3.52, 9.407, 18.214], [0.922, 6.359, 18.87], [9.277, 4.779, 15.231], [6.65, 2.699, 21.676], [4.878, 3.099, 20.773], [5.661, 8.717, 19.905], [1.39, 10.456, 14.689], [9.814, 7.508, 18.159], [1.302, 7.377, 11.753], [7.973, 2.536, 17.351], [1.796, 3.566, 12.161], [2.169, 0.678, 17.449], [4.859, 5.5, 13.239], [9.454, 2.724, 15.889], [7.959, 3.232, 20.079], [0.821, 8.977, 18.118], [7.837, 8.888, 18.411], [0.375, 5.869, 14.811], [9.251, 2.47, 11.98], [5.868, 0.902, 14.679], [4.06, 8.192, 21.838], [3.672, 3.574, 12.744], [1.511, 5.301, 16.381], [9.866, 5.802, 11.045], [2.318, 1.963, 21.366], [7.993, 2.631, 14.327], [3.008, 3.785, 15.89], [6.136, 6.059, 19.626], [9.927, 9.551, 14.459], [0.846, 0.611, 21.766], [0.513, 6.126, 21.878], [2.955, 7.592, 17.426], [3.916, 0.273, 14.712], [3.27, 4.603, 17.875], [6.539, 2.507, 12.242], [7.889, 8.808, 14.26]]}, "run_times": ["melt and quench of 2 cells with the learned potential PET-MAD, 64 runs (180 atoms): 2,282 to 5,614 s each on 4 vCPUs (AMD EPYC, Intel Xeon).", "r²SCAN relaxation, 125 runs (180 atoms): 620 to 2,383 s each on 16 vCPUs (AMD EPYC, Intel Xeon).", "HSE06 single point, 4 runs (180 atoms): 995 to 1,113 s each on 16 vCPUs (AMD EPYC)."]}